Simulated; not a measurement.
{"formula": "NaMn2CrF8", "space_group": "Cmmm", "property": "relaxed structure and formation energy", "method": {"name": "r²SCAN+U (U = 1.7 eV on Mn and 1 eV on Cr)", "program": "dft", "known_error": "On oxides and halides with a U in our tests, it missed measured formation enthalpies by 0.03 eV per atom and volumes by 1% on average. Its competing phases and elements may have used any of our builds. Put on one zero, their energies agreed within 0.13 meV per atom in nine of ten, but about one magnetic run in fifty ended in another state."}, "notes": ["A learned potential took the relaxation's first steps, and DFT finished it. No distortion of lower symmetry was looked for, except any that an order of spins or orbitals brings, so the crystal may be unstable against one.", "The hull is built from a list of measured and predicted phases of these elements, in the same method. Most of those were relaxed by a learned potential and then loosely by DFT, which in a few left the potential's cell as it was.", "The energies of the metals with a U, and of O₂, F₂ and Cl₂, each have a shift that is fitted to measured formation enthalpies.", "In our tests on fluorides of Cr and Co, the method favoured the metal's higher valence by about 0.2 eV per metal atom, which bears on the energy above the hull.", "A label such as F1 counts that element's sites, in the structure's order.", "The formation energy is relative to bcc Na, Mn's fitted energy, Cr's fitted energy and F₂'s fitted energy.", "Our list of phases has no other structure of this formula, so none was compared.", "In our tests on five chlorides and bromides, the gap in r²SCAN with a U was up to 1.5 eV too narrow. We have tested no fluoride, whose gap may be several eV too narrow.", "r²SCAN+U can choose the wrong magnetic order, or give one to a crystal that really has none."], "structure": {"cell": {"a": 6.802, "b": 6.833, "c": 6.585}, "sites": [["Na", "2a", 0, 0, 0], ["Mn", "4l", 0, 0.5, 0.2478], ["Cr", "2d", 0, 0, 0.5], ["F", "4i", 0, 0.3133, 0], ["F", "4j", 0, 0.2859, 0.5], ["F", "8o", 0.1935, 0, 0.2892]], "relaxed_in": "r²SCAN+U (U = 1.7 eV on Mn and 1 eV on Cr)", "before_relaxation": {"source": "a calculated one from the Alexandria database", "space_group": "Cmmm", "cell": {"a": 6.916, "b": 6.95, "c": 6.679}, "sites": [["Na", "2a", 0, 0, 0], ["Mn", "4l", 0, 0.5, 0.2477], ["Cr", "2d", 0, 0, 0.5], ["F", "4i", 0, 0.3142, 0], ["F", "4j", 0, 0.2872, 0.5], ["F", "8o", 0.1943, 0, 0.2886]]}}, "values": {"formation_energy_eV_per_atom": -3.008, "energy_above_hull_meV_per_atom": 15, "band_gap_eV": 2.59, "gap_is_direct": true, "least_direct_gap_eV": 2.59, "density_g_per_cm3": 3.66, "volume_Å3_per_atom": 12.75, "magnetic_order": "ferromagnetic", "kind_of_order_is_decided_in_this_method": true, "net_moment_μB_per_formula_unit": 13.0, "dimensions_of_bonding": 3, "is_polar": false, "nearest_neighbours_Å": {"Cr–F": 1.91, "Mn–F": 2.07, "Na–F": 2.14}, "neighbours": {"Na": "6 F (2 at 2.14 and 4 at 2.31 Å) [NaF₆ octahedron, angles 69 to 111°]", "Mn": "6 F (2 at 2.07, 2 at 2.10 and 2 at 2.21 Å) [MnF₆ octahedron, angles 76 to 101°]", "Cr": "6 F (4 at 1.91 and 2 at 1.95 Å) [CrF₆ octahedron, angles 87 to 93°]", "F1": "2 Mn at 2.07 Å and 1 Na at 2.14 Å", "F2": "1 Cr at 1.95 Å and 2 Mn at 2.21 Å", "F3": "1 Cr at 1.91 Å, 1 Mn at 2.10 Å and 1 Na at 2.31 Å"}, "shortest_distances_of_other_pairs_Å": {"Mn–Mn": 3.26, "Na–Cr": 3.29, "Na–Mn": 3.77, "Mn–Cr": 3.79}, "lowest_mixture_of_other_formulas": [{"formula": "NaMnCrF6", "space_group": "P321", "share_of_atoms": 0.75, "formation_energy_eV_per_atom": -3.047, "structure_is_from": "the Materials Project"}, {"formula": "MnF2", "space_group": "P4_2/mnm", "share_of_atoms": 0.25, "formation_energy_eV_per_atom": -2.953, "structure_is_from": "the Materials Project"}], "energy_above_that_mixture_meV_per_atom": 15}, "notes_on_the_results": {"notes": ["Through its 6 F, Na shares edges with 2 Cr, and corners with 8 Mn. Through its 6 F, Mn shares edges with 2 Mn, and corners with 4 Na and 4 Cr. Through its 6 F, Cr shares edges with 2 Na, and corners with 8 Mn.", "Occupations of the d shells' natural orbitals, out of 1 for each spin, with U = 1 eV on Cr and 1.7 eV on Mn: Mn, majority 1.00 × 3, 0.99, 0.98 and minority 0.07 × 2, 0.03, 0.02 × 2; Cr, majority 0.98, 0.97 × 2, 0.26, 0.25 and minority 0.19, 0.18, 0.08 × 3.", "The band gap is direct, at the zone-boundary point k = (0, 1, 0). Both edges of the gap belong to the majority spin. Here k is in the reciprocal axes of the conventional cell."]}, "run_times": {"relaxation_and_ground_state": ["The learned potential PET-OMat, first guess at the structure, which DFT may not use (12 atoms): 9 s on 4 vCPUs (AMD EPYC).", "r²SCAN+U single point, 17 runs (spin-polarised): from 11 s (12 atoms, 72 k-points) to 45 s (12 atoms, 256 k-points) on 4 vCPUs (Intel Xeon), summing to 7.1 min.", "r²SCAN+U single point, 5 runs (spin-polarised): from 10 s (24 atoms, 32 k-points, light settings) to 39 s (48 atoms, 64 k-points) on 16 vCPUs (Intel Xeon), summing to 1.7 min.", "r²SCAN+U relaxation (12 atoms, 72 k-points, spin-polarised, 6 steps): 10 s on 16 vCPUs (Intel Xeon).", "r²SCAN+U single point with band energies, 2 runs (12 atoms, 256 k-points, spin-polarised): 13 s (bands at 18 k-points) and 19 s (bands at 92 k-points) on 16 vCPUs (Intel Xeon).", "Together these used 67 vCPU-minutes."]}}